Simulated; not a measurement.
{"formula": "MnFeGe", "space_group": "P6_3/mmc", "property": "Bader charges", "method": {"name": "r²SCAN, with Bader's analysis of the density", "program": "our DFT code", "known_error": "In our tests on over 100 crystals, our DFT code's and VASP's mean charges of an element differed by 0.01 e in the median, and by about 0.3 e at most, in perchlorates, where our DFT code's match a calculation with all the electrons."}, "notes": ["A Bader charge is not an oxidation state: in a salt it's usually smaller, and in an alloy it also counts how the atoms share the space.", "Our own script averages the atoms' charges, and gives any maximum of the density on a bond between two like atoms of a non-metal or metalloid to those atoms.", "Electrons between the atoms, as in an electride, count as an atom's unless the density has a maximum there.", "The remaining notes are on the crystal's structure and ground state.", "A crystal with this formula and space group has been made, but this one began from another, predicted structure, and needn't have the same arrangement of atoms.", "r²SCAN puts the magnetic metals Cr, Fe and Co too low in energy beside many of their compounds, so one that has been made can seem unstable, most of all where that element is among its competing phases.", "r²SCAN can give a metal moments that are too large, or that the real one lacks, and can choose the wrong order.", "r²SCAN's large moments on Mn made several metals' volumes over 5% too large in our tests."], "caution": "The crystal's structure or ground state is in some doubt; see the notes after the results.", "structure": {"cell": {"a": 4.238, "c": 5.076}, "sites": [["Mn", "2c", "1/3", "2/3", 0.25], ["Fe", "2a", 0, 0, 0], ["Ge", "2d", "1/3", "2/3", 0.75]], "relaxed_in": "r²SCAN", "starting_structure": "a calculated one from the Open Quantum Materials Database"}, "values": {"mean_charges_e": {"Mn": 0.43, "Fe": 0.18, "Ge": -0.61}, "mean_basin_volumes_Å3": {"Mn": 11.2, "Fe": 12.0, "Ge": 16.3}}, "ground_state": {"method": "r²SCAN", "program": "our DFT code", "energy_above_hull_meV_per_atom": 84, "magnetic_order": "ferromagnetic"}, "notes_on_the_results": {"notes": ["The remaining notes are on the crystal's structure and ground state.", "The crystal lies 84 meV per atom above another structure of this formula, one built by analogy with a form of MnNiGe, in space group Pnma."]}, "run_times": {"this_property": ["Our DFT code, r²SCAN single point with Bader charges (6 atoms, 1,440 k-points, spin-polarised): 66 s on 4 vCPUs (Intel Xeon)."]}}